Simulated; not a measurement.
{"step": "cyclo[CH(O)CH2CHCHCHCH2CH2CH]* + O* → cyclo[CH(O)CH2CHCHCHCHCH2CH]* + OH*", "face": "Cu(111)", "about": "Part of a network of reactions for the thermal atomic layer deposition of Cu on itself. The slab was cut from the crystal at rev-vdW-DF2's lattice (a = 3.608 Å), and is 6.2 Å thick, with its lowest 50% of atoms held. In rev-vdW-DF2's tests of this slab with Cl, CO and an adatom, a finer k-mesh than the energies' moved an energy of adsorption by up to 0.02 eV (1.4%), a wider cell (where the site was the same) by 0.03 eV (2.2%), and more held layers by 0.04 eV (3.0%), where the percentages are of those energies' mean size.", "method": "Plane-wave PAW DFT in our DFT code. rev-vdW-DF2 made the structures and vibrations, from starts that learned potentials proposed, and r²SCAN+rVV10, optB88-vdW and RPBE are single points on those structures. optB88-vdW is close kin to rev-vdW-DF2, so their agreement shows little, and RPBE has no dispersion, so it binds large fragments too weakly. A star marks what is adsorbed. Each fragment is alone in its cell on a clean face, where a film that grows is crowded and rough. Energies are electronic, with no zero-point energy unless they say so. The slab is Cu100, with its lowest 50 atoms held, in a cell of 1.41 nm² by 22.5 Å, with a dipole correction. Its k-mesh is 2×2 shifted for structures and 3×3 shifted for energies, which are extrapolated from a Gaussian smearing of 0.2 eV. Each energy had a search for lower electronic states. rev-vdW-DF2's also tested for a magnet, and the other methods have spin only where it found one. Wavenumbers are with the slab held still, so by the reduced mass the stretch of a bond to one of its atoms is too low, by up to about half where that atom is much the lighter. Reactants and products are each at their lowest found, and apart, from runs that aren't among those timed here. Atoms count as bonded within 1.22 times the sum of their covalent radii plus 0.1 Å, and hollows of different stacking aren't told apart.", "search": "The learned potential PET-MAD began 18 scans and 40 guesses with the bonds half made, and refined the lowest, which it also tried at 24 other places. Another learned potential climbed from 32 copies of the lowest tops. DFT tried 3 of the lowest paths, and a lower one may exist. Moves between sites and conformers are taken to be faster than the step. One calculator jumped between all these structures, which is the likely cause of any warning on its trajectory's energy.", "known_errors": ["Against 15 barriers of small molecules on Ru, Rh, Ir and NiAl, derived from measurements (three are those of functionals that match molecular beams, one of them RPBE), the mean absolute error was 0.41 eV (46% of the mean size) in rev-vdW-DF2, 0.50 (55%) in r²SCAN+rVV10, 0.35 (39%) in optB88-vdW and 0.16 (18%) in RPBE. On average rev-vdW-DF2 put the 7 from the gas 0.56 eV (77%) too low, the 5 splittings on the surface 0.29 eV (31%) too low and the 3 recombinations 0.28 eV (22%) too high. In rev-vdW-DF2, 29 differences between them of over 0.2 eV (0.87 on average) were 58% off, and 86% had the right sign. So rev-vdW-DF2 missed our pass mark (0.2 eV and 25%, with differences under 50% off and 85% right in sign). RPBE met it. Trends between faces are barely tested. No measured case had a halogen, a precursor or a large ligand, or was on Mo or a silicide.", "A random 162 steps were searched again on PET-MAD alone, about three times as hard and from another seed. In rev-vdW-DF2 its top was over 0.1 eV lower (about 14% of a typical barrier) in 24, and that much higher in 11. Only 10 of the lower ones were converged saddles that lead to the products, and those were at most 0.5 eV lower.", "As a test of the program alone, VASP made r²SCAN+rVV10 single points on the same structures for 1099 steps of smaller fragments without spin. Its barriers differed from our DFT code's by a mean 0.004 eV (0.6% of their mean size), and by at most 0.03."], "outcome": "The top is a saddle that was converged on DFT's forces, with a negative curvature along its mode. DFT relaxations from its two sides gave the structures before and after it. Those could stop at 0.05 eV/Å, so either may be a shelf and no true minimum.", "top_above_the_reactants_eV": {"rev-vdW-DF2": 0.55, "r²SCAN+rVV10": 0.63, "optB88-vdW": 0.58, "RPBE": 0.61, "range": "0.08 eV, 14% of their mean size (0.08 eV without RPBE)"}, "reaction_energy_eV": {"rev-vdW-DF2": -0.43, "r²SCAN+rVV10": -0.47, "optB88-vdW": -0.42, "RPBE": -0.37, "range": "0.10 eV, 24% of their mean size (0.05 eV without RPBE)", "signs": "agree"}, "rates": {"about": "By transition-state theory, at kT/h over the highest in free energy of the top and the two sides, with no tunnelling, diffusion or count of equivalent paths. Where two fragments meet, a constant is per site, and is to be multiplied by both coverages. The adsorbate's atoms vibrate harmonically on a rigid slab, with imaginary modes and those under 50 cm⁻¹ raised to that, which understates the entropy of what is loosely bound.", "°C": [200, 300, 400], "forward": {"rev-vdW-DF2_zero_point_change_to_the_top_eV": -0.14, "rev-vdW-DF2_prefactor_over_the_top_at_300_°C_per_s": "7.6e+12", "log10_rate_constant_per_s": {"rev-vdW-DF2": [8.5, 9.3, 9.9], "r²SCAN+rVV10": [7.6, 8.6, 9.3], "optB88-vdW": [8.1, 9.0, 9.6], "RPBE": [7.9, 8.8, 9.4], "range": [0.9, 0.7, 0.6], "range_without_RPBE": [0.9, 0.7, 0.6]}}, "backward": {"rev-vdW-DF2_zero_point_change_to_the_top_eV": -0.12, "rev-vdW-DF2_prefactor_over_the_top_at_300_°C_per_s": "1.8e+12", "log10_rate_constant_per_s": {"rev-vdW-DF2": [3.1, 4.7, 5.8], "r²SCAN+rVV10": [1.9, 3.7, 4.9], "optB88-vdW": [3.0, 4.6, 5.7], "RPBE": [3.1, 4.7, 5.8], "range": [1.2, 1.0, 0.9], "range_without_RPBE": [1.2, 1.0, 0.9]}}}, "in_rev-vdW-DF2": {"apart": {"cyclo[CH(O)CH2CHCHCHCH2CH2CH]*": "O to 2 Cu; C to 1 Cu (×4)", "O*": "O to 3 Cu", "OH*": "O to 3 Cu", "cyclo[CH(O)CH2CHCHCHCHCH2CH]*": "O to 2 Cu; C to 1 Cu (×5)"}, "along_the_path": {"before": {"eV_against_the_top_on_the_structures_mesh": -0.48, "parting_C9–H11_Å": 1.1, "forming_H11–O21_Å": 2.66, "bonded": "O to 2 Cu; C to 1 Cu (×4); O to 3 Cu"}, "top": {"eV_against_the_top_on_the_structures_mesh": 0.0, "parting_C9–H11_Å": 1.31, "forming_H11–O21_Å": 1.28, "bonded": "O to 2 Cu; C to 1 Cu (×2); O to 3 Cu"}, "after": {"eV_against_the_top_on_the_structures_mesh": -0.78, "parting_C9–H11_Å": 3.07, "forming_H11–O21_Å": 0.97, "bonded": "O to 2 Cu; C to 1 Cu (×2); O to 3 Cu"}}, "at_the_top": {"bonds_to_the_slab_Å": {"O1–Cu(s)": [1.97, 2.0], "C4–Cu(s)": [2.07], "C16–Cu(s)": [2.13], "O21–Cu(s)": [1.93, 1.96, 1.97]}, "own_bonds_Å": {"O1–C2": 1.43, "C2–C4": 1.53, "C4–C6": 1.53, "C6–C9": 1.52, "C9–H11": 1.31, "C9–C12": 1.43, "C12–C14": 1.42, "C14–C16": 1.43, "C2–C18": 1.54, "C16–C18": 1.51}, "bader_charge_e": -1.63, "bader_charges_e": {"O1": -1.05, "C2": 0.51, "C4": -0.2, "C6": 0.05, "C9": -0.12, "C12": -0.09, "C14": -0.1, "C16": -0.12, "C18": 0.04, "O21": -1.01}, "work_function_eV": {"clean": 5.04, "with_it": 4.36}, "d_band_centre_of_the_bonded_atoms_when_clean_eV": -2.45, "largest_move_of_a_slab_atom_Å": 0.17, "wavenumbers_cm-1": "1293i 64 82 116 163 194 221 248 258 298 315 335 356 368 392 446 474 478 582 654 677 700 724 759 781 831 847 855 888 938 942 983 1009 1021 1081 1109 1162 1187 1207 1217 1233 1253 1258 1269 1276 1318 1330 1354 1387 1396 1416 1421 1479 2744 2801 2843 2896 2906 2932 2938 2968 2994 3003", "structure_Å": "O1 0.00 0.00 1.52; C2 0.88 -0.54 2.50; H3 0.23 -0.79 3.37; C4 1.53 -1.84 2.03; H5 0.67 -2.54 1.95; C6 2.47 -2.47 3.07; H7 2.12 -2.15 4.07; H8 2.32 -3.56 3.05; C9 3.97 -2.26 2.99; H10 4.51 -2.74 3.83; H11 4.34 -3.19 2.15; C12 4.67 -1.09 2.55; H13 5.76 -1.19 2.66; C14 4.31 0.24 2.20; H15 5.19 0.89 2.09; C16 3.08 0.96 2.24; H17 3.26 2.04 2.34; C18 1.85 0.53 3.03; H19 2.21 0.18 4.02; H20 1.24 1.43 3.22; O21 4.57 -4.05 1.22; Cu(s) -0.65 -1.17 0.04; Cu(s) 0.71 1.09 0.04; Cu(s) 2.02 -1.28 0.10; Cu(s) 3.21 1.06 0.12; Cu(s) 3.19 -3.42 -0.03; Cu(s) 4.51 -5.67 0.09; Cu(s) 5.90 -3.32 0.02"}}, "notes": ["Whatever has over nine atoms other than H is in a wider cell than the rest. Each energy is taken against its own cell's clean slab."], "run_times": ["a search for a fragment's poses with the learned potential PET-MAD (120 atoms): 941 s on 16 vCPUs (AMD EPYC).", "a search for a step's saddles with the learned potential PET-MAD (121 atoms): 1,895 s on 16 vCPUs (AMD EPYC).", "rev-vdW-DF2 search for a saddle and its ends in our DFT code, with the learned potential PET-MAD choosing the steps, 2 runs (121 atoms): 1,850 to 3,416 s each on 16 vCPUs (Intel Xeon).", "rev-vdW-DF2 relaxation of a slab in our DFT code (100 atoms): 52 s on 16 vCPUs (AMD EPYC).", "rev-vdW-DF2 single point on a slab in our DFT code, with a search for lower electronic states, 3 runs (100 to 121 atoms): 53 to 964 s each on 16 vCPUs (AMD EPYC, Intel Xeon).", "r²SCAN+rVV10 single point on a slab in our DFT code, with a search for lower electronic states, 2 runs (100 to 121 atoms): 200 to 388 s each on 16 vCPUs (AMD EPYC, Intel Xeon).", "optB88-vdW single point on a slab in our DFT code, with a search for lower electronic states, 2 runs (100 to 121 atoms): 130 to 138 s each on 16 vCPUs (AMD EPYC, Intel Xeon).", "RPBE single point on a slab in our DFT code, with a search for lower electronic states, 2 runs (100 to 121 atoms): 48 to 240 s each on 16 vCPUs (AMD EPYC, Intel Xeon).", "searches for saddles and their ends with a learned potential, and not DFT (121 atoms): 19 s on one shared H100.", "rev-vdW-DF2 force constants of an adsorbate by finite differences in our DFT code, 4 runs (121 atoms): 1,283 to 3,096 s each on 16 vCPUs (AMD EPYC, Intel Xeon)."]}